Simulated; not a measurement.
{"formula": "Sc7BBr12", "space_group": "R-3", "property": "refractive index and optical absorption", "method": {"name": "r²SCAN+rVV10 by independent particles, moved to HSE06's gap, without excitons, local fields, phonons or spin–orbit coupling", "program": "dft", "known_error": "We have no test on magnets, and in our tests on 54 other crystals with direct gaps over 1.2 eV, it missed the refractive index measured below the gap by 3% on average."}, "notes": ["The onsets share the error of HSE06's gap. We have no test on such magnets, and in our tests on 44 magnetic insulators of 3d metals HSE06 missed the measured gap by 0.7 eV on average.", "The remaining notes are on the crystal's structure and ground state.", "Without a U, the gap in r²SCAN+rVV10 of a compound with moments on an open d shell can be several times too narrow.", "r²SCAN+rVV10 can choose the wrong magnetic order, or give one to a crystal that really has none."], "caution": "Some of these results are doubtful; see the notes after them.", "structure": {"cell": {"a": 13.68, "c": 9.289}, "sites": [["Sc", "3a", 0, 0, 0], ["Sc", "18f", 0.044, 0.1572, 0.3558], ["B", "3b", 0, 0, 0.5], ["Br", "18f", 0.0229, 0.5867, 0.1628], ["Br", "18f", 0.052, 0.1824, 0.8352]], "relaxed_in": "r²SCAN+rVV10", "starting_structure": "a guess, made by putting other elements into another crystal's structure, and relaxing or resizing it with learned potentials"}, "values": {"refractive_index_at_long_wavelengths": 2.97, "electronic_permittivity": 8.83, "refractive_index_at_589_nm": 2.91, "refractive_index_at_589_nm_by_polarisation": {"across c": 3.26, "along c": 2.05}, "birefringence_at_long_wavelengths": 0.693, "birefringence_at_589_nm": 1.6, "abbe_number": null, "onset_of_direct_absorption_at_1_per_μm_eV": 0.85, "onset_above_band_gap_eV": 0.07, "onset_of_direct_absorption_at_10_per_μm_eV": 0.9, "direct_absorption_at_589_nm_per_μm": 9.8, "efficiency_of_an_ideal_solar_cell_0.5_μm_thick_by_direct_absorption_percent": 23.8}, "ground_state": {"method": "r²SCAN+rVV10", "program": "dft", "energy_above_hull_meV_per_atom": 0, "magnetic_order": "antiferromagnetic"}, "notes_on_the_results": {"notes": ["Every transition is moved up by 0.60 eV, which makes the least direct gap 0.85 eV, as in HSE06. The band gap in HSE06 is 0.78 eV, and without phonons nothing is absorbed between the two.", "The transition across r²SCAN+rVV10's least direct gap is weak: its Kane energy 2|p|²/m is 0.12 eV, as a mean over polarisations (0.01 across c and 0.35 along c). No transition at that point up to 3.0 eV higher has a mean Kane energy of 1 eV. But absorption is strong just above that gap, so the transition across the least direct gap doesn't describe the edge.", "The polarisations' onsets lie close together: their spread, from where one reaches 1 per μm to where all do, is 0.05 eV.", "Up to 8 eV, the mean ε₂, smoothed by 0.1 eV, has peaks of 8.6 at 1.0 eV, 3.3 at 1.8 eV, 8.3 at 2.4 eV and 3.9 at 5.2 eV.", "Light of 589 nm lies above the direct gap, so the index there is the real part of a complex one, which we haven't tested and which can change fast with the wavelength. The mean index rises by 0.1078 from 656 to 486 nm, for an Abbe number of 17.7, which doesn't count, since the crystal absorbs at or near those wavelengths.", "Sunlight (AM1.5G) offers 55.9 mA/cm² above the band gap of 0.78 eV, of which a film 500 nm thick on a mirror, with no reflection at its front, absorbs 52.2 by direct transitions. With only the radiative loss of a perfect absorber with that gap, a film's efficiency would be 23.8%. That is as uncertain as the absorption near the edge.", "The shift exceeds the gap that it corrects, so the strength of the absorption near the edge is uncertain. Where that absorption is strong, the index is uncertain too, even at long wavelengths. In a magnet one shift for all transitions is crude, and those within an ion's own shell, which colour many such crystals, are missing.", "The order of its spins splits polarisations that the given structure makes alike, so the spread of the onsets is unsure, and the birefringence may owe something to that order."]}, "run_times": {"this_property": ["HSE06 single point with band energies, 2 runs (40 atoms, 4 k-points, spin-polarised): 2.2 min (bands at 8 k-points) and 2.3 min (bands at 7 k-points) on 32 vCPUs (AMD EPYC).", "r²SCAN+rVV10 single point with independent-particle optics (40 atoms, 108 k-points, 416 bands, k·p interpolation between the k-points, spin-polarised): 9.2 min on 16 vCPUs (AMD EPYC).", "r²SCAN+rVV10 single point with independent-particle optics (40 atoms, 108 k-points, 1 k-point for the optics, 120 empty bands, spin-polarised): 6.0 min on 16 vCPUs (AMD EPYC).", "Together these used 6.5 vCPU-hours."]}}